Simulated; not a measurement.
{"formula": "LaOSe", "space_group": "Cmce", "property": "Seebeck coefficient against doping and temperature", "of": {"carriers": "electrons"}, "method": {"name": "Boltzmann equation at a constant relaxation time, on HSE06's bands with spin–orbit coupling, as our own script fitted them to its levels and r²SCAN's", "program": "The DFT code and BoltzTraP2 26.3.1", "known_error": "In our tests on 16 doped crystals with gaps under 1 eV in r²SCAN, it missed 66 measured coefficients by 20 μV/K in the median, and nine in ten by under 70."}, "notes": ["BoltzTraP2 interpolated the bands from 715 k-points that symmetry leaves distinct, and misses further points near the edges by about 1 meV.", "Each mass is that of one parabolic band with as many electrons and the same conductivity or Seebeck coefficient.", "While one sign of carrier conducts, the coefficient depends on how the relaxation time changes with energy, and not on its length. The second set of values has scattering in proportion to the density of states, which in doped crystals missed measurements by more, nearly always falling short, and sometimes had the wrong sign.", "The highest power factor is sought among the dopings of 10¹⁷ to 10²¹ per cm³ that give the coefficient the carriers' own sign, and leave the Fermi level within 0.5 eV of the gap.", "Doping only moves the Fermi level in the static crystal's bands, which is crude at 10²¹ per cm³. Phonon drag and polarons are left out, and whether the crystal can be so doped or so heated isn't calculated."], "caution": "Some of these results are doubtful; see the notes after them.", "structure": {"cell": {"a": 13.621, "b": 6.086, "c": 6.082}, "sites": [["La", "8d", 0.1666, 0, 0], ["O", "8e", 0.25, 0.2432, 0.25], ["Se", "8f", 0, 0.1385, 0.6392]], "relaxed_in": "r²SCAN", "starting_structure": "a calculated one, made by putting other elements into a structure from the Materials Project or the Crystallography Open Database and relaxing it with the learned potential PET-OMat"}, "values": {"net_doping_per_cm3": [1e+18, 1e+19, 1e+20, 1e+21], "seebeck_coefficient_microvolt_per_K": {"300 K": [-698, -500, -304, -118], "600 K": [-756, -558, -359, -158], "900 K": [-773, -580, -381, -178]}, "seebeck_coefficient_with_scattering_by_density_of_states_microvolt_per_K": {"300 K": [-655, -457, -269, -134], "600 K": [-769, -571, -375, -187], "900 K": [-769, -604, -407, -207]}, "seebeck_coefficient_by_axis_microvolt_per_K": {"a": {"300 K": [-636, -438, -242, -64], "600 K": [-694, -496, -297, -96], "900 K": [-713, -519, -320, -116]}, "b": {"300 K": [-699, -501, -305, -118], "600 K": [-756, -558, -359, -158], "900 K": [-773, -580, -381, -178]}, "c": {"300 K": [-699, -501, -305, -119], "600 K": [-757, -558, -360, -159], "900 K": [-774, -581, -382, -179]}}, "conductivity_over_relaxation_time_1e18_per_ohm_m_s": {"300 K": [0.06, 0.6, 6.0, 58], "600 K": [0.058, 0.58, 5.7, 56], "900 K": [0.056, 0.55, 5.5, 54]}, "conductivity_over_relaxation_time_by_axis_1e18_per_ohm_m_s": {"a": {"300 K": [0.0016, 0.016, 0.15, 0.88], "600 K": [0.00091, 0.0091, 0.088, 0.64], "900 K": [0.00066, 0.0066, 0.064, 0.5]}, "b": {"300 K": [0.089, 0.89, 8.8, 86], "600 K": [0.085, 0.85, 8.4, 82], "900 K": [0.082, 0.81, 8.1, 79]}, "c": {"300 K": [0.091, 0.91, 9.1, 88], "600 K": [0.087, 0.87, 8.7, 85], "900 K": [0.085, 0.84, 8.4, 82]}}, "undoped_seebeck_coefficient_microvolt_per_K": {"900 K": -127}, "undoped_seebeck_coefficient_with_scattering_by_density_of_states_microvolt_per_K": {"900 K": 587}, "undoped_seebeck_coefficient_by_axis_microvolt_per_K": {"a": {"900 K": -133}, "b": {"900 K": -116}, "c": {"900 K": -138}}, "undoped_conductivity_over_relaxation_time_1e18_per_ohm_m_s": {"900 K": 0.0057}, "undoped_conductivity_over_relaxation_time_by_axis_1e18_per_ohm_m_s": {"a": {"900 K": 6.7e-05}, "b": {"900 K": 0.0085}, "c": {"900 K": 0.0086}}, "undoped_carriers_of_each_sign_per_cm3": {"900 K": 5.4e+16}, "fermi_level_above_the_conduction_band_bottom_eV": {"300 K": [-0.14, -0.08, -0.02, 0.07], "600 K": [-0.34, -0.22, -0.1, 0.05], "900 K": [-0.55, -0.37, -0.19, 0.02]}, "conductivity_mass_in_electron_masses": {"300 K": [0.47, 0.47, 0.47, 0.48], "600 K": [0.49, 0.49, 0.49, 0.5], "900 K": [0.51, 0.51, 0.51, 0.52]}, "seebeck_mass_in_electron_masses": {"300 K": [4.9, 4.9, 4.9, 4.4], "600 K": [3.8, 3.8, 3.8, 3.3], "900 K": [3.0, 3.0, 3.0, 2.6]}, "highest_power_factor_over_relaxation_time_1e10_W_per_m_K2_s": {"300 K": 90, "600 K": 140, "900 K": 170}, "doping_at_that_power_factor_per_cm3": {"300 K": 6e+20, "600 K": 8e+20, "900 K": 9e+20}, "seebeck_coefficient_at_that_power_factor_microvolt_per_K": {"300 K": -161, "600 K": -182, "900 K": -185}, "gap_of_these_bands_eV": 1.38}, "ground_state": {"method": "r²SCAN", "program": "dft", "energy_above_hull_meV_per_atom": 29, "magnetic_order": "none"}, "notes_on_the_results": {"notes": ["The bands are r²SCAN's, corrected by a fit to HSE06's own levels at 38 k-points. Near the edges the fit misses a point that is left out of it by about 2 meV, on average.", "The bands have a gap of 1.38 eV, against a gap of 0.92 eV in r²SCAN with spin–orbit coupling. HSE06 places f bands only roughly, so these results would be unreliable if the narrow f bands of La lay near a band edge, which this calculation doesn't tell.", "Within 0.3 eV of their bottom, the conduction bands have minima at a point near k = (1, 0.25, 0.27) (4 valleys), at the zone-boundary point k = (1, 0, 0.5) (one valley, 0.07 eV higher) and at the zone-boundary point k = (0.5, 0.5, 0) (one valley, 0.09 eV higher). Here k is in the reciprocal axes of the conventional cell. Valleys with a barrier of under 15 meV between them count as one.", "At 900 K and light doping, the undoped crystal's own electrons and holes shrink the second set's values, which then hang on the gap.", "The undoped values hang on the gap, and the coefficient above all on the assumption that electrons and holes have the same relaxation time. At 900 K the two sets disagree even in its sign, so the bands alone don't settle it. At 900 K they hold only for a perfect crystal, since a real one's defects can outnumber so few carriers. At 300 and 600 K the gap is too wide for the sums to give them.", "The values without an axis are for grains of all orientations side by side. It can conduct under 5% as well along a as it does at best, so the coefficient there is of little use, and a few carriers of the other sign can set it.", "The remaining notes are on the crystal's structure and ground state.", "At its size, the gap in r²SCAN is typically 20 to 40% too narrow, by our tests, and can be under half the real one."]}, "run_times": {"this_property": ["r²SCAN+SOC single point with band energies, 12 runs (12 atoms, 96 k-points): from 18 s (bands at 12 k-points) to 51 s (bands at 104 k-points) on 16 vCPUs, summing to 6.9 min.", "Gaussian-process model of a hybrid's correction to the bands, 3 runs: 1 to 2 s each on 4 vCPUs (Intel Xeon), summing to 5 s.", "HSE06+SOC single point with band energies, 3 runs (12 atoms, 3×3×3 k-mesh, light settings): from 80 s (bands at 9 k-points) to 1.9 min (bands at 12 k-points) on 16 vCPUs (AMD EPYC), summing to 4.8 min.", "BoltzTraP2, band interpolation and Boltzmann transport (12 atoms, 3 bands, 715 irreducible k-points): 13 s on 4 vCPUs (Intel Xeon).", "BoltzTraP2, band interpolation and search for valleys (12 atoms, 3 bands, 715 irreducible k-points): 12 s on 4 vCPUs (Intel Xeon).", "Together these used 3.1 vCPU-hours."]}}